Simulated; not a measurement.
{"formula": "Li4(O2)3", "space_group": "Cc", "property": "magnetic ground state among collinear orders", "method": {"name": "r²SCAN", "program": "dft", "known_error": "On oxides and halides that come out as metals without a U in our tests, it told rightly whether a magnet has a net moment or is an antiferromagnet in 25 of 44, and gave moments to 32 of 38 that have no magnetic order. Its competing phases and elements may have used one too. Put on one zero, their energies agreed within 0.13 meV per atom in nine of ten, but about one magnetic run in fifty ended in another state."}, "notes": ["The formula unit of a net moment is Li₂O₃.", "The moments are spins alone, and a site's is that within a sphere whose radius is about 0.4 of its atom's shortest bond.", "A label such as O6 counts that element's sites, in the structure's order.", "r²SCAN can give a metal moments that are too large, or that the real one lacks, and can choose the wrong order."], "caution": "Some of these results are doubtful; see the notes after them.", "structure": {"cell": {"a": 8.339, "b": 10.531, "c": 5.375, "beta": 128.39}, "sites": [["Li", "4a", 0, 0.0279, 0], ["Li", "4a", 0.0409, 0.2617, 0.1737], ["Li", "4a", 0.0847, 0.4704, 0.6419], ["Li", "4a", 0.2998, 0.2453, 0.9212], ["O", "4a", 0.0451, 0.3203, 0.8355], ["O", "4a", 0.0468, 0.1847, 0.8305], ["O", "4a", 0.1916, 0.0753, 0.4739], ["O", "4a", 0.2925, 0.3232, 0.5781], ["O", "4a", 0.2926, 0.4576, 0.5721], ["O", "4a", 0.3916, 0.0773, 0.6802]], "relaxed_in": "r²SCAN", "starting_structure": "a guess, made by putting other elements into another crystal's structure, and relaxing or resizing it with learned potentials"}, "values": {"magnetic_order": "ferromagnetic", "kind_of_order_is_decided_in_this_method": true, "net_moment_μB_per_formula_unit": 1.0, "magnetisation_T": 0.25, "site_moments_μB": {"O6": 0.33, "O2": 0.18, "O3": 0.36, "O5": 0.17, "O1": 0.18, "O4": 0.17}, "spin_polarisation_at_fermi_level_percent": -100, "whole_band_gap_of_the_insulating_spin_eV": 4.78}, "ground_state": {"method": "r²SCAN", "program": "dft", "energy_above_hull_meV_per_atom": 90}, "notes_on_the_results": {"notes": ["The polarisation is averaged over about 0.1 eV, and is negative since it favours the minority spin.", "In a separate calculation of its elastic constants at 0 K, a strain lowered the structure's energy, so it came out mechanically unstable. These values are for it undistorted.", "The crystal's relaxation began in space group I-43d with 20 atoms in the primitive cell, and didn't keep that symmetry.", "This is the lowest state found from 15 collinear starts. With the two compared states relaxed and with the full k-points, the best other state, in which the share of O–O pairs that are opposed is 1/5 at 2.98 Å, lies 20 meV per magnetic atom higher. The atoms that count as magnetic here are 1/3 of the O.", "Parallel spins gain 450 meV per magnetic atom by a distortion that changes the crystal's symmetry, to which an opposed order led, and the comparison allows for that.", "It is a half-metal, with its gap in the majority spin. The crystal's O₂ or O₃ groups have unpaired electrons, which r²SCAN spreads into a band. The superoxides of K, Rb and Cs are really insulators (Kováčik et al., 2012, arXiv:1206.1423), and this crystal may well be one too."]}}